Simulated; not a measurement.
{"formula": "VPd5P", "space_group": "P4/mmm", "property": "relaxed structure and formation energy", "method": {"name": "r²SCAN", "program": "dft", "known_error": "On magnetic metals in our tests, it missed measured formation enthalpies by 0.08 eV per atom and volumes by 2% on average. Its competing phases and elements may have used any of our builds. Put on one zero, their energies agreed within 0.13 meV per atom in nine of ten, but about one magnetic run in fifty ended in another state."}, "notes": ["A learned potential took the relaxation's first steps, and DFT finished it. No distortion of lower symmetry was looked for, except any that an order of spins or orbitals brings, so the crystal may be unstable against one.", "The hull is built from a list of measured and predicted phases of these elements, in the same method. Most of those were relaxed by a learned potential and then loosely by DFT, which in a few left the potential's cell as it was.", "In our tests the cohesive energies of 22 transition metals missed by 0.4 eV per atom on average, and a compound carries its elements' errors in proportion.", "The states at the Fermi level are averaged over about 0.1 eV.", "A label such as Pd1 counts that element's sites, in the structure's order.", "The formation energy is relative to bcc V, fcc Pd (ferromagnetic in r²SCAN, unlike the real metal; the moments lower that metal by about 10 meV per Pd atom) and black P (measured enthalpies usually start from red P or else from white P, which lies higher).", "Our list of phases has no other structure of this formula, so none was compared.", "r²SCAN can give a metal moments that are too large, or that the real one lacks, and can choose the wrong order."], "structure": {"cell": {"a": 3.898, "c": 6.835}, "sites": [["V", "1a", 0, 0, 0], ["Pd", "1c", 0.5, 0.5, 0], ["Pd", "4i", 0, 0.5, 0.2909], ["P", "1d", 0.5, 0.5, 0.5]], "relaxed_in": "r²SCAN", "before_relaxation": {"source": "a calculated one from the Alexandria database", "space_group": "P4/mmm", "cell": {"a": 3.93, "c": 6.86}, "sites": [["V", "1a", 0, 0, 0], ["Pd", "1c", 0.5, 0.5, 0], ["Pd", "4i", 0, 0.5, 0.2895], ["P", "1d", 0.5, 0.5, 0.5]]}}, "values": {"formation_energy_eV_per_atom": -0.441, "energy_above_hull_meV_per_atom": 0, "cohesive_energy_eV_per_atom": 4.52, "band_gap_eV": 0.0, "states_at_fermi_level_per_eV_per_atom": 0.44, "unenhanced_sommerfeld_coefficient_mJ_per_K2_per_mol_of_atoms": 1.04, "density_g_per_cm3": 9.81, "volume_Å3_per_atom": 14.84, "magnetic_order": "ferromagnetic", "kind_of_order_is_decided_in_this_method": true, "net_moment_μB_per_formula_unit": 2.18, "dimensions_of_bonding": 3, "is_polar": false, "nearest_neighbours_Å": {"Pd–P": 2.42, "V–Pd": 2.76}, "neighbours": {"V": "12 Pd (4 at 2.76 and 8 at 2.78 Å) [cuboctahedron]", "Pd1": "4 V at 2.76 Å and 8 Pd at 2.78 Å [cuboctahedron]", "Pd2": "2 P at 2.42 Å (108° apart), 7 Pd (4 at 2.76, 2 at 2.78 and 1 at 2.86 Å) and 2 V at 2.78 Å", "P": "8 Pd at 2.42 Å [PPd₈ cube]"}, "shortest_distances_of_other_pairs_Å": {"V–V": 3.9}, "lowest_mixture_of_other_formulas": [{"formula": "Pd3P", "space_group": "Pnma", "share_of_atoms": 0.571, "formation_energy_eV_per_atom": -0.509, "structure_is_from": "the Materials Project"}, {"formula": "VPd2", "space_group": "Immm", "share_of_atoms": 0.429, "formation_energy_eV_per_atom": -0.314, "structure_is_from": "the Materials Project"}], "energy_above_that_mixture_meV_per_atom": -16}, "run_times": {"relaxation_and_ground_state": ["The learned potential PET-OMat, first guess at the structure, which DFT may not use (7 atoms): 11 s on 4 vCPUs (AMD EPYC).", "r²SCAN single point, 11 runs: from 8 s (7 atoms, 392 k-points, light settings) to 46 s (7 atoms, 810 k-points, spin-polarised) on 4 vCPUs, summing to 3.7 min.", "r²SCAN single point, 4 runs (spin-polarised): from 15 s (14 atoms, 216 k-points, light settings) to 20 s (14 atoms, 490 k-points) on 16 vCPUs (AMD EPYC), summing to 71 s.", "r²SCAN relaxation, 2 runs (spin-polarised): 11 s (7 atoms, 384 k-points, 5 steps) and 29 s (14 atoms, 490 k-points, 4 steps) on 16 vCPUs (AMD EPYC).", "r²SCAN single point with band energies (7 atoms, 980 k-points, bands at 205 k-points, spin-polarised): 14 s on 16 vCPUs (AMD EPYC).", "Together these used 49 vCPU-minutes."]}}